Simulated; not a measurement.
{"series": "Capture at the (+3/+2) level of interstitial Al, in several hosts", "what_changes": "the host", "about": "These values are gathered from the members' own records, and the series may have further members that aren't given here. A pair of members is compared in the methods that have both. The methods disagree on it if two put it in opposite orders, each by more than any stated margin, and it's otherwise too close to tell if one is within that margin. Signs are counted likewise. A percentage is null where the mean size is within the margin. Agreement between methods doesn't show that they're right.", "quantities": [{"quantity": "the level above the valence band, in eV", "methods_and_checks": ["DFT, in supercells of 120 to 224 sites, with the screened hybrid HSE06, r²SCAN with 1/ε∞ of exact exchange (DD-r²SCAN), the middle-range hybrid HISS and plain r²SCAN. Each has its own band edges and its own curves, along the line between the two charges' minima. A small v is a vacancy. HSE06's levels passed their lab check, missing 55 measured ones, mostly in Si, Ge and GaN, by 0.13 eV on average (10% of the gap), while HISS's and r²SCAN's failed it. HSE06's differences within a host missed by 0.14 eV, nearly their own mean size, its only three in oxides were about 0.4 eV too shallow, and no gate oxide or silicon nitride was checked."], "members": [{"member": "Al_i in wurtzite AlN", "note": "+2 is never the stable charge. Its own record has further notes.", "HSE06": 3.82, "DD-r²SCAN": 4.25, "HISS": 4.33, "r²SCAN": 3.13}, {"member": "Al_i in α-Al₂O₃", "note": "+2 is never the stable charge.", "HSE06": 6.91, "DD-r²SCAN": 8.02, "HISS": 7.7, "r²SCAN": 6.07}], "agreement": {"margin": 0.03, "all methods": {"on_each_member's_sign": {"agree": 2, "disagree": 0}, "on_each_pair's_order": {"agree": 1, "disagree": 0}}, "DD-r²SCAN against HSE06": {"on_each_member's_sign": {"agree": 2, "disagree": 0}, "on_each_pair's_order": {"agree": 1, "disagree": 0}, "mean_difference": 0.77, "mean_absolute_difference_as_percent_of_the_mean_size": 14.4, "mean_absolute_difference_in_changes_between_members_as_percent_of_their_mean_size": 22.0}, "HISS against HSE06": {"on_each_member's_sign": {"agree": 2, "disagree": 0}, "on_each_pair's_order": {"agree": 1, "disagree": 0}, "mean_difference": 0.65, "mean_absolute_difference_as_percent_of_the_mean_size": 12.1, "mean_absolute_difference_in_changes_between_members_as_percent_of_their_mean_size": 9.1}, "r²SCAN against HSE06": {"on_each_member's_sign": {"agree": 2, "disagree": 0}, "on_each_pair's_order": {"agree": 1, "disagree": 0}, "mean_difference": -0.765, "mean_absolute_difference_as_percent_of_the_mean_size": 14.3, "mean_absolute_difference_in_changes_between_members_as_percent_of_their_mean_size": 4.9}}}, {"quantity": "the mean of the two charges' relaxation energies, in eV", "methods_and_checks": ["DFT, in supercells of 120 to 224 sites, with the screened hybrid HSE06, r²SCAN with 1/ε∞ of exact exchange (DD-r²SCAN), the middle-range hybrid HISS and plain r²SCAN. Each has its own band edges and its own curves, along the line between the two charges' minima. A small v is a vacancy. These missed their lab check: 20 in HSE06, mostly in GaN, were too large by 0.17 eV on average (53% of their mean), as an offset and not a factor, though changes within a host were good to 28%."], "members": [{"member": "Al_i in wurtzite AlN", "note": "+2 is never the stable charge. Its own record has further notes. HSE06's, DD-r²SCAN's and r²SCAN's rest on an extended curve.", "HSE06": 1.57, "DD-r²SCAN": 1.73, "HISS": 1.73, "r²SCAN": 1.55}, {"member": "Al_i in α-Al₂O₃", "note": "+2 is never the stable charge. HSE06's, DD-r²SCAN's, HISS's and r²SCAN's rest on an extended curve.", "HSE06": 2.74, "DD-r²SCAN": 3.3, "HISS": 3.35}]}, {"quantity": "the classical barrier to capturing an electron, in eV, where the level is in the gap and the curves give one under 2.5", "methods_and_checks": ["DFT, in supercells of 120 to 224 sites, with the screened hybrid HSE06, r²SCAN with 1/ε∞ of exact exchange (DD-r²SCAN), the middle-range hybrid HISS and plain r²SCAN. Each has its own band edges and its own curves, along the line between the two charges' minima. A small v is a vacancy. These missed their lab check: half of 16 in HSE06 were 0.12 to 2.3 eV where the measured activation energy is under 0.09, so a high one doesn't show that the real capture is slow."], "members": [{"member": "Al_i in wurtzite AlN", "note": "+2 is never the stable charge. Its own record has further notes. HSE06's and r²SCAN's rest on an extended curve.", "HSE06": 0.07, "r²SCAN": 0.06}, {"member": "Al_i in α-Al₂O₃", "note": "+2 is never the stable charge. HSE06's is 0.2 to 0.3, by where the extension begins. DD-r²SCAN's, HISS's and r²SCAN's rest on an extended curve."}]}, {"quantity": "the classical barrier to capturing a hole, in eV, where the level is in the gap and the curves give one under 2.5", "methods_and_checks": ["DFT, in supercells of 120 to 224 sites, with the screened hybrid HSE06, r²SCAN with 1/ε∞ of exact exchange (DD-r²SCAN), the middle-range hybrid HISS and plain r²SCAN. Each has its own band edges and its own curves, along the line between the two charges' minima. A small v is a vacancy. These missed their lab check: half of 16 in HSE06 were 0.12 to 2.3 eV where the measured activation energy is under 0.09, so a high one doesn't show that the real capture is slow."], "members": [{"member": "Al_i in wurtzite AlN", "note": "+2 is never the stable charge. Its own record has further notes."}, {"member": "Al_i in α-Al₂O₃", "note": "+2 is never the stable charge."}]}]}